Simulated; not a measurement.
{"formula": "Mn4Co5Ga", "space_group": "P4/mmm", "property": "magnetic ground state among collinear orders", "method": {"name": "r²SCAN", "program": "dft", "known_error": "On metals of V to Ni other than oxides and halides in our tests, it told rightly whether a magnet has a net moment or is an antiferromagnet in 82 of 96, made strong magnets' net moments 14% too large on average, and gave moments to 13 of 22 that have no magnetic order. Its competing phases and elements may have used one too. Put on one zero, their energies agreed within 0.13 meV per atom in nine of ten, but about one magnetic run in fifty ended in another state."}, "notes": ["The moments are spins alone, and a site's is that within a sphere whose radius is about 0.4 of its atom's shortest bond.", "A label such as Mn1 counts that element's sites, in the structure's order.", "r²SCAN puts the magnetic metals Cr, Fe and Co too low in energy beside many of their compounds, so one that has been made can seem unstable, most of all where that element is among its competing phases.", "r²SCAN can give a metal moments that are too large, or that the real one lacks, and can choose the wrong order.", "r²SCAN's large moments on Mn made several metals' volumes over 5% too large in our tests."], "caution": "Some of these results are doubtful; see the notes after them.", "structure": {"cell": {"a": 2.862, "c": 14.148}, "sites": [["Mn", "2g", 0, 0, 0.0998], ["Mn", "2g", 0, 0, 0.2993], ["Co", "1c", 0.5, 0.5, 0], ["Co", "2h", 0.5, 0.5, 0.1993], ["Co", "2h", 0.5, 0.5, 0.4002], ["Ga", "1b", 0, 0, 0.5]], "relaxed_in": "r²SCAN", "starting_structure": "a calculated one from the Alexandria database"}, "values": {"magnetic_order": "antiferromagnetic", "kind_of_order_is_decided_in_this_method": true, "net_moment_μB_per_formula_unit": 0.0, "site_moments_μB": {"Mn1": [3.04, -3.04], "Mn2": [3.15, -3.15], "Co1": [1.11, -1.11], "Co2": [1.15, -1.15], "Co3": [1.13, -1.13]}, "list_of_orders": [{"order": "the ground state's order (spins opposed in none of the Co3–Mn2 pairs at 2.46 Å, none of the Co2–Mn1 pairs at 2.46 Å, none of the Co1–Mn1 pairs at 2.46 Å, none of the Co2–Mn2 pairs at 2.47 Å, none of the Co3–Co3 pairs at 2.85 Å and all at 2.90 Å)", "energy_meV_per_magnetic_atom": -4.6}, {"order": "parallel spins", "energy_meV_per_magnetic_atom": 0}, {"order": "spins opposed in none of the Co3–Mn2 pairs at 2.46 Å, none of the Co2–Mn1 pairs at 2.46 Å, half of the Co1–Mn1 pairs at 2.46 Å, none of the Co2–Mn2 pairs at 2.47 Å, none of the Co3–Co3 pairs at 2.85 Å and all at 2.90 Å", "energy_meV_per_magnetic_atom": 26}, {"order": "spins opposed in all of the Co3–Mn2 pairs at 2.46 Å, all of the Co2–Mn1 pairs at 2.46 Å, none of the Co1–Mn1 pairs at 2.46 Å, none of the Co2–Mn2 pairs at 2.47 Å, none of the Co3–Co3 pairs at 2.85 Å and none at 2.90 Å", "energy_meV_per_magnetic_atom": 156}]}, "ground_state": {"method": "r²SCAN", "program": "dft", "energy_above_hull_meV_per_atom": 60}, "notes_on_the_results": {"notes": ["By their coarse meshes of k-points, the list's energies can be several meV off.", "Spins are parallel out to 2.48 Å, and opposed in all of the Co3–Co3 pairs at 2.83 Å and in none of the Co2–Co3 pairs at 2.84 Å.", "This is the lowest state found from 41 collinear starts. The list's distances and energies, per Mn or Co atom, are from rougher runs with fewer k-points, on the structure relaxed from parallel spins. With the two compared states relaxed and with the full k-points, this state lies 6.1 meV per Mn or Co atom below parallel spins. The list leaves out further states, from +65 up."]}}